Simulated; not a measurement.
{"formula": "AgRh4Te8", "space_group": "F-43m", "property": "electric field gradients and quadrupole couplings", "method": {"name": "r²SCAN+rVV10", "program": "dft", "known_error": "In our tests on 74 crystals, 83 quadrupole couplings of various elements lay typically 10% from the measured ones, and within 25% four times in five, though small ones can be far off."}, "notes": ["The gradients are for atoms at rest. Vzz is the tensor's principal value of largest size. A site's number counts its element's sites in the structure's order.", "Spin–orbit coupling is left out, which can move the gradients at and beside Te. In our tests it moved some heavy elements' by next to nothing, and Bi's in Bi₂Se₃ by over half."], "caution": "Some of these results are doubtful; see the notes after them.", "structure": {"cell": {"a": 11.097}, "sites": [["Ag", "4a", 0, 0, 0], ["Rh", "16e", 0.3769, 0.3769, 0.3769], ["Te", "16e", 0.1392, 0.1392, 0.1392], ["Te", "16e", 0.6146, 0.6146, 0.6146]], "relaxed_in": "r²SCAN+rVV10", "starting_structure": "a calculated one from the Alexandria database"}, "values": {"sites": {"Ag": {"Vzz_1e21_V_per_m2": 0.0}, "Rh": {"Vzz_1e21_V_per_m2": -2.01, "asymmetry": 0.0, "Vzz_axis": "along ⟨111⟩"}, "Te1": {"Vzz_1e21_V_per_m2": 2.19, "asymmetry": 0.0}, "Te2": {"Vzz_1e21_V_per_m2": -5.66, "asymmetry": 0.0}}}, "ground_state": {"method": "r²SCAN+rVV10", "program": "dft", "energy_above_hull_meV_per_atom": 71, "magnetic_order": "none"}, "notes_on_the_results": {"notes": ["Among the atoms of Rh, Vzz lies along 4 different directions.", "By Löwdin's projections, Rh's d orbitals hold 8.36 electrons, and dxy + dx²−y² − (dxz + dyz)/2 − dz² is −0.01, with z along the axis of Vzz. These counts move charge from anions to cations, so they compare only between sites with like neighbours, and to about 0.03 electron. A positive imbalance makes Vzz more positive, but uneven p orbitals, which aren't counted, often outweigh it.", "At Te1 and Te2, a coarser mesh of k-points may change the gradient by up to a quarter, or by 0.04 × 10²¹ V/m² where it is small."]}, "run_times": {"this_property": ["r²SCAN+rVV10 single point with electric field gradients (13 atoms, 8×8×8 k-mesh): 22 s on 16 vCPUs (Intel Xeon).", "r²SCAN+rVV10 single point with electric field gradients (13 atoms, 7×7×7 k-mesh): 58 s on 4 vCPUs (Intel Xeon).", "r²SCAN+rVV10 single point (13 atoms, 7×7×7 k-mesh): 1.8 min on 4 vCPUs (Intel Xeon).", "Together these used 17 vCPU-minutes."]}}